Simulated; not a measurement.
{"material": "amorphous SiO₂/largely crystalline HfO₂ with an oxide layer of 75% Mo and 25% Sc", "family": "dipole layers between amorphous silica and largely crystalline hafnia", "design": {"dopant": "Sc", "codopant": "Mo", "share": 75}, "added_cations_1e14_per_cm2": {"Mo": 5.44, "Sc": 1.81}, "method": "Learned potentials made this structure. NEP89 quenched the two films, and PET-MAD relaxed them, and then, with every mass set to 25 u, melted the middle of the stack at 5000 K, held it at 3200 K for 4.5 ps, cooled it to 1400 K in 9 ps and then to 100 K, and relaxed it. r²SCAN at 500 eV (PAW, Γ point, dipole correction) then relaxed it for up to 12 steps, towards 0.12 eV/Å. Atoms tagged 0 stayed where the potentials put them, and those tagged 2 moved as one body. The undoped stacks' and crystalline oxides' values were calculated beforehand in the DFT code, with the same PAW files. A threshold shift is the vacuum step of a blank, which is the same stack with a layer of HfO₂, less this stack's.", "check_against_measurements": "This method missed its check: for six elements, differences between mean shifts were 0.32 V off, where 0.25 was allowed and predicting no change gives 0.44. That supports a large change's direction, and not its size. The other quantities are unchecked. No measured shift was compared for Mo. Measured with Sc alone, in other stacks: −0.05 V for a whole film of its oxide, with fixed charge taken out (Adachi et al., ECS Transactions 11(4), 157, 2007).", "limits": "There is no silicon channel, gate metal or fixed charge, and the layer was put at the interface by hand. The potentials have no explicit long-range electrostatics. PET-MAD's energies favour large dipoles more than r²SCAN's do, so it probably exaggerates differences between layers. The slab's free faces can set its gap. The melt's height is fixed by an assumed volume for each oxide, which the added thickness mostly repeats.", "note": "This is one small glass. Its step scatters from glass to glass by 0.6 to 1.2 V, depending on the layer, so only the mean of many is a prediction. A state's shares are as the DFT code divides it among the atoms, and another division would give other shares.", "zero_of_the_shifts": "The blank only adds HfO₂ to HfO₂, which should shift nothing, yet its vacuum step lies 0.26 ± 0.05 V from that of the stack with no layer, for an unknown cause. So the zero of these shifts is unsure by about that much, and those from the blank were mostly more negative than the measured ones. This layer's mean shift is negative from the blank and positive from the stack with no layer, so the calculation doesn't show which way it moves a threshold.", "threshold_shift_of_all_cells_V": {"mean": -0.142, "standard_error": 0.07, "cells": 127, "mean_from_the_stack_with_no_layer": 0.121}, "r2SCAN": {"vacuum_step_hafnia_less_silica_eV": -1.472, "slab_gap_eV": 2.478, "highest_filled_state_shares": {"O": 0.93, "Si": 0.01, "Hf": 0.06, "Sc": 0.0, "Mo": 0.0}, "lowest_empty_state_shares": {"O": 0.36, "Si": 0.0, "Hf": 0.04, "Sc": 0.01, "Mo": 0.59}, "threshold_shift_V": -0.153, "largest_force_left_eV_per_angstrom": 1.761, "dopants": {"Mo": {"effective_coordination_number": 4.22, "oxygen_bond_angstrom": 1.812, "share_of_its_oxygens_on_Si": 0.21, "share_of_its_oxygens_on_Hf": 0.5}, "Sc": {"effective_coordination_number": 5.24, "oxygen_bond_angstrom": 2.096, "share_of_its_oxygens_on_Si": 0.08, "share_of_its_oxygens_on_Hf": 0.58}}, "Si_O_Si_bridges": 44, "oxygens_on_one_Si": 8, "O_O_bonds": 0}, "structure_from_the_learned_potentials": {"cell_angstrom": [10.5, 10.5, 30.0], "elements": "O Si O O O O O O O O O O O Si Si Si O O Si Si O O O O Si Si O Si Si O Si O Si O O O O Si O Si Si O O O Si O O O O O Si O O O O O O O Si O Si O Si O O Si Si Si Si O O O O Hf O O O Hf O O O Hf O O Hf O O Hf Hf O O Hf O O O O Hf O O O O Hf Hf O Hf O Hf Hf O Hf O O O Hf O O Hf O O Hf O O O Hf Hf O Hf O O O O Hf Hf O O Hf O O O O O Hf O O O O O O Sc O O O Mo Sc O O O Mo O O Mo O O O Mo Mo O O O Mo O O O", "tags": "10011000111011110011001000001110011011000111110101101001111000011100110012112122211122112221111112212122222121121222112122112111221221122111222111111111111111111111111111111", "positions_angstrom": [[7.496, 8.203, 11.881], [8.002, 7.991, 5.932], [7.133, 3.147, 7.302], [7.893, 6.519, 9.324], [1.05, 5.968, 10.27], [8.863, 3.274, 5.395], [6.727, 7.056, 5.545], [1.797, 2.548, 8.382], [9.567, 6.538, 11.817], [3.34, 6.969, 10.704], [5.844, 2.776, 11.499], [3.029, 1.208, 6.468], [9.78, 9.052, 12.627], [6.468, 9.285, 12.476], [10.041, 2.492, 11.703], [1.918, 6.906, 14.208], [7.755, 9.486, 5.27], [6.931, 1.698, 5.046], [5.388, 4.319, 11.676], [4.38, 8.213, 10.628], [6.109, 5.636, 7.678], [7.339, 0.576, 7.406], [0.111, 1.776, 10.354], [2.779, 5.827, 8.283], [5.842, 5.8, 6.091], [6.678, 1.872, 8.173], [9.803, 2.257, 7.85], [6.895, 0.259, 5.847], [2.704, 9.622, 8.905], [1.237, 8.376, 14.175], [0.406, 5.613, 11.72], [10.271, 7.116, 8.063], [10.006, 3.238, 6.532], [10.05, 10.289, 14.95], [3.787, 4.088, 12.144], [5.298, 10.439, 5.85], [5.8, 5.16, 10.347], [7.054, 1.761, 11.261], [10.113, 4.796, 6.978], [2.876, 5.554, 6.684], [8.895, 7.682, 8.721], [7.162, 1.665, 9.658], [8.427, 2.481, 11.668], [3.482, 9.558, 10.334], [9.069, 8.06, 11.572], [9.513, 7.039, 19.167], [8.03, 8.326, 7.516], [4.69, 2.241, 14.13], [1.516, 6.285, 6.098], [3.554, 7.179, 14.086], [10.188, 8.855, 14.19], [4.183, 9.732, 8.015], [6.778, 0.288, 11.93], [0.881, 2.665, 5.883], [4.234, 6.1, 5.96], [9.316, 8.554, 10.024], [1.395, 6.016, 12.942], [2.03, 8.161, 8.772], [2.25, 6.722, 9.51], [3.01, 3.944, 6.49], [10.464, 6.344, 6.639], [6.355, 4.455, 5.275], [4.367, 0.51, 7.053], [0.052, 4.036, 11.763], [1.405, 0.142, 8.723], [6.292, 6.243, 9.208], [2.219, 2.569, 6.802], [7.271, 3.165, 5.69], [0.569, 1.614, 8.835], [5.496, 7.651, 9.545], [9.401, 7.14, 5.633], [5.075, 1.674, 7.956], [9.341, 1.855, 19.336], [9.303, 10.176, 24.526], [4.176, 4.819, 21.04], [5.152, 4.564, 15.686], [5.803, 8.713, 23.133], [9.358, 5.862, 20.77], [2.303, 0.936, 22.946], [2.304, 3.461, 23.135], [7.554, 0.97, 24.902], [9.198, 7.164, 16.915], [4.069, 7.346, 21.262], [0.571, 9.909, 21.114], [7.552, 7.594, 23.423], [4.052, 6.221, 24.894], [5.296, 4.908, 18.678], [0.868, 4.356, 16.054], [2.304, 10.178, 24.528], [4.054, 9.029, 24.954], [9.301, 0.93, 22.943], [5.729, 0.773, 20.838], [7.449, 10.05, 21.113], [1.297, 0.021, 18.769], [5.991, 9.882, 19.225], [7.616, 7.407, 21.144], [7.772, 3.127, 19.542], [4.053, 0.97, 24.898], [2.304, 8.711, 23.136], [9.142, 9.6, 19.488], [5.804, 6.187, 22.941], [2.326, 6.051, 20.788], [4.053, 2.346, 23.427], [9.303, 3.456, 23.138], [5.803, 4.93, 24.523], [7.55, 3.78, 24.953], [4.052, 7.597, 23.425], [0.614, 3.354, 19.553], [7.552, 9.028, 24.95], [4.028, 3.369, 19.624], [4.07, 2.094, 21.33], [0.554, 3.777, 24.953], [7.618, 2.041, 21.299], [5.804, 10.179, 24.526], [9.305, 8.708, 23.135], [0.55, 6.218, 24.903], [9.303, 0.583, 20.897], [2.356, 4.593, 19.33], [9.307, 6.18, 22.942], [2.166, 0.604, 20.914], [2.298, 6.185, 22.944], [4.054, 3.78, 24.952], [9.379, 4.37, 19.336], [0.478, 8.519, 19.486], [0.553, 7.591, 23.428], [2.448, 2.016, 19.47], [5.769, 6.043, 20.843], [0.566, 2.034, 21.26], [0.554, 9.027, 24.954], [7.553, 6.221, 24.894], [3.924, 10.094, 20.71], [2.303, 4.929, 24.526], [7.552, 2.343, 23.428], [0.536, 7.288, 21.239], [2.332, 7.61, 19.34], [0.554, 2.342, 23.427], [5.803, 3.463, 23.132], [7.264, 3.462, 17.452], [7.391, 4.803, 20.723], [0.608, 4.813, 21.065], [5.806, 0.937, 22.946], [9.303, 4.928, 24.526], [0.551, 0.968, 24.898], [7.723, 8.469, 17.856], [5.034, 8.653, 12.031], [7.224, 6.169, 16.836], [5.836, 2.27, 19.471], [9.295, 1.511, 16.504], [0.011, 0.031, 17.042], [0.085, 8.565, 17.406], [9.936, 5.397, 16.862], [1.044, 3.077, 17.574], [6.188, 4.802, 17.087], [4.147, 8.589, 19.37], [3.844, 2.531, 17.524], [3.721, 9.88, 14.975], [10.416, 1.612, 13.013], [4.658, 8.501, 14.852], [2.646, 3.914, 14.794], [4.929, 7.994, 16.465], [2.73, 1.143, 17.659], [5.854, 7.42, 19.366], [7.823, 1.861, 14.257], [6.304, 9.119, 14.101], [4.221, 3.835, 13.986], [9.433, 1.756, 14.708], [5.804, 4.832, 13.168], [9.29, 7.795, 15.024], [1.631, 6.174, 15.589], [7.364, 8.723, 19.563], [3.751, 10.255, 17.912], [1.746, 0.833, 16.234], [10.11, 3.453, 14.814]]}, "structure_after_r2SCAN": {"cell_angstrom": [10.5, 10.5, 30.0], "elements": "O Si O O O O O O O O O O O Si Si Si O O Si Si O O O O Si Si O Si Si O Si O Si O O O O Si O Si Si O O O Si O O O O O Si O O O O O O O Si O Si O Si O O Si Si Si Si O O O O Hf O O O Hf O O O Hf O O Hf O O Hf Hf O O Hf O O O O Hf O O O O Hf Hf O Hf O Hf Hf O Hf O O O Hf O O Hf O O Hf O O O Hf Hf O Hf O O O O Hf Hf O O Hf O O O O O Hf O O O O O O Sc O O O Mo Sc O O O Mo O O Mo O O O Mo Mo O O O Mo O O O", "tags": "10011000111011110011001000001110011011000111110101101001111000011100110012112122211122112221111112212122222121121222112122112111221221122111222111111111111111111111111111111", "positions_angstrom": [[7.759, 8.438, 12.134], [8.002, 7.991, 5.932], [7.133, 3.147, 7.302], [7.943, 6.502, 9.333], [1.137, 6.075, 10.289], [8.863, 3.274, 5.395], [6.727, 7.056, 5.545], [1.797, 2.548, 8.382], [9.82, 6.841, 11.947], [3.468, 7.014, 10.662], [5.926, 2.894, 11.569], [3.029, 1.208, 6.468], [10.126, 9.446, 12.377], [6.55, 9.419, 12.5], [10.095, 2.699, 11.649], [2.216, 7.086, 13.97], [7.755, 9.486, 5.27], [6.931, 1.698, 5.046], [5.632, 4.484, 11.719], [4.498, 8.266, 10.573], [6.109, 5.636, 7.678], [7.339, 0.576, 7.406], [0.101, 1.919, 10.325], [2.779, 5.827, 8.283], [5.842, 5.8, 6.091], [6.678, 1.872, 8.173], [9.803, 2.257, 7.85], [6.895, 0.259, 5.847], [2.731, 9.665, 8.94], [1.773, 8.538, 13.463], [0.52, 5.77, 11.748], [10.271, 7.116, 8.063], [10.006, 3.238, 6.532], [11.261, 10.693, 14.461], [4.152, 4.482, 12.449], [5.298, 10.439, 5.85], [5.836, 5.194, 10.273], [7.109, 1.864, 11.277], [10.113, 4.796, 6.978], [2.876, 5.554, 6.684], [8.895, 7.682, 8.721], [7.178, 1.762, 9.67], [8.5, 2.48, 11.768], [3.557, 9.595, 10.347], [9.272, 8.32, 11.587], [10.864, 7.721, 18.993], [8.03, 8.326, 7.516], [5.239, 2.882, 14.515], [1.516, 6.285, 6.098], [3.904, 7.21, 14.13], [10.867, 9.27, 13.805], [4.183, 9.732, 8.015], [6.79, 0.411, 11.948], [0.881, 2.665, 5.883], [4.234, 6.1, 5.96], [9.298, 8.628, 9.978], [1.61, 5.984, 12.94], [2.071, 8.203, 8.784], [2.34, 6.773, 9.503], [3.01, 3.944, 6.49], [10.464, 6.344, 6.639], [6.355, 4.455, 5.275], [4.367, 0.51, 7.053], [-0.057, 4.275, 11.676], [1.414, 0.167, 8.791], [6.341, 6.272, 9.168], [2.219, 2.569, 6.802], [7.271, 3.165, 5.69], [0.563, 1.637, 8.834], [5.596, 7.712, 9.475], [9.401, 7.14, 5.633], [5.075, 1.674, 7.956], [10.438, 2.656, 19.254], [10.494, 11.066, 24.421], [5.333, 5.669, 20.945], [6.026, 5.39, 15.588], [6.994, 9.603, 23.028], [10.56, 6.721, 20.672], [3.494, 1.826, 22.841], [3.495, 4.351, 23.029], [8.744, 1.86, 24.797], [10.338, 7.747, 16.76], [5.227, 8.206, 21.198], [1.847, 10.82, 20.794], [8.743, 8.484, 23.317], [5.242, 7.111, 24.789], [6.338, 5.811, 18.586], [1.336, 4.826, 15.975], [3.494, 11.068, 24.422], [5.245, 9.918, 24.849], [10.492, 1.82, 22.838], [6.934, 1.634, 20.722], [8.622, 10.927, 21.021], [2.589, 0.675, 18.239], [7.262, 10.792, 19.045], [8.802, 8.291, 20.991], [8.916, 3.986, 19.446], [5.244, 1.86, 24.792], [3.494, 9.601, 23.03], [10.329, 10.283, 19.491], [6.995, 7.077, 22.836], [3.502, 6.917, 20.694], [5.244, 3.236, 23.322], [10.494, 4.346, 23.033], [6.994, 5.82, 24.418], [8.741, 4.67, 24.847], [5.242, 8.487, 23.319], [1.79, 4.176, 19.518], [8.743, 9.918, 24.844], [5.146, 4.198, 19.525], [5.209, 2.928, 21.231], [1.745, 4.667, 24.847], [8.776, 2.932, 21.208], [6.995, 11.069, 24.421], [10.496, 9.597, 23.029], [1.741, 7.108, 24.797], [10.492, 1.402, 20.772], [3.49, 5.398, 19.265], [10.497, 7.07, 22.836], [3.437, 1.469, 20.864], [3.488, 7.075, 22.839], [5.245, 4.67, 24.847], [10.562, 5.151, 19.383], [1.684, 9.317, 19.24], [1.744, 8.481, 23.323], [3.564, 2.769, 19.33], [6.893, 6.921, 20.736], [1.758, 2.885, 21.189], [1.745, 9.917, 24.849], [8.743, 7.111, 24.789], [5.142, 10.948, 20.503], [3.494, 5.819, 24.42], [8.743, 3.233, 23.323], [1.725, 8.192, 21.123], [3.558, 8.44, 19.217], [1.744, 3.232, 23.321], [6.994, 4.352, 23.027], [8.268, 4.336, 17.355], [8.511, 5.701, 20.568], [1.804, 5.686, 21.026], [6.997, 1.826, 22.84], [10.494, 5.818, 24.421], [1.742, 1.858, 24.793], [8.976, 9.124, 17.805], [5.233, 8.664, 11.944], [8.115, 7.019, 16.639], [6.981, 3.139, 19.395], [10.702, 1.558, 16.42], [1.788, 0.308, 16.293], [1.326, 9.094, 17.18], [10.465, 5.812, 16.918], [2.021, 3.852, 17.525], [7.15, 5.632, 16.978], [5.315, 9.476, 19.103], [5.006, 3.423, 17.501], [3.534, 9.783, 15.198], [10.798, 2.002, 12.907], [4.763, 8.631, 15.001], [3.261, 4.74, 14.993], [5.241, 8.235, 16.589], [3.955, 1.951, 17.481], [6.966, 8.324, 19.262], [8.493, 1.747, 14.654], [6.225, 9.378, 14.129], [4.876, 4.486, 14.243], [10.187, 1.989, 14.712], [6.384, 5.119, 13.016], [10.026, 8.431, 14.893], [1.671, 6.853, 15.47], [8.543, 9.573, 19.444], [5.087, 11.122, 17.593], [3.196, 1.859, 15.901], [10.577, 3.785, 14.838]]}, "run_times": ["melt and quench of 2 cells with the learned potential PET-MAD, 64 runs (173 atoms): 3,276 to 6,754 s each on 4 vCPUs (AMD EPYC).", "r²SCAN relaxation, 128 runs (173 atoms): 110 to 1,056 s each on 16 vCPUs (AMD EPYC, Intel Xeon).", "HSE06 single point, 4 runs (173 atoms): 512 to 878 s each on 16 vCPUs (AMD EPYC, Intel Xeon)."]}